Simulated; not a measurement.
{"formula": "LaIr2", "space_group": "Fd-3m", "property": "relaxed structure and ground state", "method": {"name": "PBE0", "program": "dft", "in_general": "The crystal is relaxed with density functional theory in a plane-wave PAW code, using PBE0, a hybrid functional with a quarter of exact exchange, with spin. DFT starts from a learned potential's guess (PET-MAD or PET-OMat) where that lies near the starting structure, and from the starting structure too where the guess goes far. A few collinear magnetic orders are tried wherever a moment survives, and the relaxation keeps the starting symmetry unless such an order lowers it. All this is at 0 K, for perfectly ordered crystals, without zero-point energy, spin–orbit coupling, a Hubbard U or long-range dispersion forces. Here r²SCAN relaxes each crystal first and searches its magnetic orders. PBE0 then relaxes it again on a coarser k-mesh, and its energy is corrected to the usual mesh by the change that r²SCAN shows between the two. In HSE06, where we tested it, that leaves an error of about 2 meV per atom in an insulator, and up to 20 in a metal. Where both functionals give a crystal no moments and a gap of over 0.15 eV, and r²SCAN shows that the coarser mesh displaces its structure, that is corrected in the same way."}, "notes": ["PBE0 began from r²SCAN's result, and ran on a coarser k-mesh. Its energy is corrected to the usual mesh by the change that r²SCAN shows between the two, which in a metal leaves it uncertain by 5 to 20 meV per atom."], "values": {"volume_Å3_per_atom": 18.82, "density_g_per_cm3": 15.39, "formation_energy_eV_per_atom": -0.817, "band_gap_eV": 0.0, "magnetic_order": "none"}, "structure": {"origin_choice": 2, "cell": {"a": 7.672}, "sites": [["La", "8a", 0.125, 0.125, 0.125], ["Ir", "16d", 0.5, 0.5, 0.5]], "relaxed_in": "PBE0", "starting_structure": "a measured one from the Crystallography Open Database", "before_relaxation": {"space_group": "Fd-3m", "origin_choice": 2, "cell": {"a": 7.686}, "sites": [["La", "8a", 0.125, 0.125, 0.125], ["Ir", "16d", 0.5, 0.5, 0.5]]}}, "measured": ["Measured at an unlisted temperature: a = 7.686 Å (Compton and Matthias, Acta Crystallographica 12, 651, 1959; COD 2310884). The relaxed volume is 0.6% smaller."], "notes_on_the_results": {"notes": ["Relaxed LaIr₂: space group Fd-3m, 6 atoms in the primitive cell, 18.82 Å³ per atom, 15.39 g/cm³", "Neighbours: La has 12 Ir at 3.18 Å and 4 La at 3.32 Å. Ir has 6 Ir at 2.71 Å and 6 La at 3.18 Å [icosahedron].", "Formation energy: −0.817 eV per atom, from double hcp La (space group P6_3/mmc) and fcc Ir (space group Fm-3m).", "Magnetism: no moments. No lower state with moments came from a search in r²SCAN, or from a start with high spins in PBE0.", "r²SCAN had relaxed the crystal to 19.04 Å³ per atom.", "Band gap (PBE0): none, so it is a metal."]}, "run_times": {"this_calculation": ["r²SCAN single point, 7 runs (6 atoms): from 4 s (5×5×5 k-mesh) to 10 s (7×7×7 k-mesh, spin-polarised, light settings) on 4 vCPUs (AMD EPYC), summing to 57 s.", "r²SCAN relaxation (6 atoms, 7×7×7 k-mesh, 4 steps): 10 s on 4 vCPUs (AMD EPYC).", "PBE0 single point, 3 runs (6 atoms, 5×5×5 k-mesh): from 20 s to 45 s (spin-polarised) on 16 vCPUs (AMD EPYC), summing to 1.8 min.", "PBE0 relaxation (6 atoms, 5×5×5 k-mesh, 5 steps): 54 s on 16 vCPUs (AMD EPYC).", "Together these used 48 vCPU-minutes."]}}